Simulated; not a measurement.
{"title": "SbH₃(g) → SbH₂* + H*, at two neighbouring top atoms (bare Si and bare Si) on otherwise H-covered Si(111)", "sort": "dissociative adsorption", "process": "epitaxy on Si from the vapour, or its doping, pretreatment or contamination", "equation": "SbH₃(g) → SbH₂* + H*", "surface": "H-covered Si(111): unreconstructed. Each dangling bond bears H, except at the reacting site. The site is two neighbouring top atoms (Si and Si), which are bare. What it costs to uncover a site isn't counted. In the equation, * marks a group on the surface.", "molecules": ["stibine"], "series": [{"series": "dissociative adsorption, as the face changes (reaction: SbH₃(g) → SbH₂* + H*; crystal: Si; cover of the other sites: H)", "what_changes": "the face", "here": "(111), at two neighbouring top atoms (bare Si and bare Si)"}, {"series": "dissociative adsorption, as the reaction changes (crystal: Si; face: (111); cover of the other sites: H; at two neighbouring top atoms (bare Si and bare Si))", "what_changes": "the reaction", "here": "SbH₃(g) → SbH₂* + H*"}], "method": {"slab": "The slab has 8 atomic layers, and was built at the bulk's r²SCAN+rVV10 lattice constants. Its lowest two layers are held, as is the underside's ending of H. The top's reconstruction and cover were chosen, and weren't tested against others. For this record DFT relaxed all but the 27 held atoms of the slab's 88 (Si₇₂H₁₆), in a periodic cell of 11.53 by 11.53 Å at 120° (1.15 nm²) that is 27.5 Å high.", "dft": "Plane-wave PAW DFT in our DFT code, with a cutoff of 510 eV (around which the plane waves fade out), a 2×2 mesh of k-points shifted from Γ by 0.5 and 0.5 of a step, Gaussian smearing of 0.02 eV and a dipole correction. Each gas is one molecule in a box, at the same cutoff. Structures were converged on r²SCAN+rVV10's own forces, to 0.03 eV/Å unless a doubt says otherwise, by our optimiser, in which a learned potential only chooses the next point. Each energy is then a single point with a search for lower electronic states, magnetic ones included. The values in HSE06-D3(BJ), rev-vdW-DF2 and RPBE are such single points on r²SCAN+rVV10's structures, and not those methods' own minima or saddles. RPBE has no dispersion term, so can put a state that dispersion binds, as it does a large adsorbed molecule, far too high.", "search": "Paths were searched with the potential PET-MAD (PET-MAD-S 1.6, learned from r²SCAN without spin), with D3(BJ) added. From 2 choices of reacting atoms it relaxed 101 poses with the bonds half made, tried to climb from 10 of them to saddles, and drove the bonds from 10 other starts, and found 10 paths, repeats included. One of the lowest paths was then tried in DFT. A lower path, or another reaction altogether, may exist. Any barrier between the gas and the path's start wasn't searched for in DFT.", "zero_point_terms": "They are harmonic, from the vibrations of 11 atoms at and around the reacting bonds, with all the others held. Each is for r²SCAN+rVV10's own states, and needn't suit a method whose value is between others."}, "known_errors": ["This sort of step missed our check against measurements. Against 3 measured activation energies of hydrides' and HCl's sticking on Si(001) and Ge(001), with zero-point terms added and the lowest of our mechanisms for each, r²SCAN+rVV10 was off by 0.33 eV on average (98% of their mean size), and too low in each. On the same structures the error was 0.26 eV (77%) in HSE06-D3(BJ), 0.21 eV (62%) in rev-vdW-DF2, 0.19 eV (57%) in RPBE. An apparent activation energy of sticking is only a rough measure of the saddle's energy from the gas.", "In 94 random steps of this kind, a second search with two to four times the tries found a path more than 0.1 eV lower, or one with no barrier, in 6, where barriers averaged 1.0 eV. Six slower ones hadn't ended, and neither search can find a mechanism that wasn't among its routes.", "On our structures, mostly of non-metals, VASP's single points repeated 133 of r²SCAN+rVV10's barriers to 0.008 eV on average (1% of their mean size), and 159 reaction energies to 0.012 eV (1%). A finer k-mesh moved such values by under 0.01 eV on average (under 1%), and by 0.17 eV at most.", "Energies are electronic ones, extrapolated to no smearing, with no zero-point, thermal or entropy terms and no spin–orbit coupling. They hold for this slab and coverage, and the slab's size wasn't varied for this case."], "reacting_bonds": {"site_and_mechanism": "SbH₂ goes to a surface Si atom and H to the other", "bonds_to_form": ["Sb89–Si1", "H90–Si5"], "bonds_to_break": ["Sb89–H90"]}, "outcome": "No barrier was found along this path. DFT followed it downhill to the reacted state. It starts 0.21 eV below the reactants apart, with the gas's nearest atom 3.1 Å from one of the surface's. The gas can also stay whole, as the adsorbed complex, and the barrier from that is unknown.", "values": [{"quantity": "barrier from the path's start to its end", "definition": "No saddle was found, in r²SCAN+rVV10. The other methods didn't test that.", "eV": {"r²SCAN+rVV10": 0.0}}, {"quantity": "adsorption energy", "definition": "The energy of the adsorbed complex less that of the reactants apart. It's negative where the gas binds. In that state Si1–Sb89 formed already, though none of the step's bonds has parted. Only places near the reacting sites were searched.", "eV": {"r²SCAN+rVV10": -0.74, "HSE06-D3(BJ)": -1.01, "rev-vdW-DF2": -0.84, "RPBE": -0.33}, "agreement": "The slab's 3 methods with dispersion agree on the sign, and span 0.27 eV, or 36% of r²SCAN+rVV10's value. RPBE, without dispersion, has the same sign as r²SCAN+rVV10.", "zero_point_term_to_add_eV": {"r²SCAN+rVV10": 0.06}}, {"quantity": "reaction energy", "definition": "The energy of the path's end less that of the reactants apart. It's negative where the step releases energy. The product is the minimum in which this path ends, and may not be the lowest.", "eV": {"r²SCAN+rVV10": -2.9, "HSE06-D3(BJ)": -3.09, "rev-vdW-DF2": -2.88, "RPBE": -2.36}, "agreement": "The slab's 3 methods with dispersion agree on the sign, and span 0.21 eV, or 7% of r²SCAN+rVV10's value. RPBE, without dispersion, has the same sign as r²SCAN+rVV10.", "zero_point_term_to_add_eV": {"r²SCAN+rVV10": 0.08}}], "states": {"about": "All of these are r²SCAN+rVV10's, unless a key names another method. An atom's number is its place in the cell, and a bonded neighbour is any atom within about 1.3 times the sum of the covalent radii, which at a saddle can be a mere contact. Energies count from the surface before the step, with any arriving gas far away. Stiff vibrations are the harmonic ones above 1300 cm⁻¹, of the atoms around the reacting bonds alone. Bader's charges are left out where their basins were doubtful, and on a slab with covalent bonds between like atoms, where their signs can mislead. Löwdin's are on another scale, and are too positive by the electrons that their orbitals miss, as their mean shows. Atoms' moments are Hirshfeld's. A slab's gap and edges are those of the whole thin slab at its k-points, surface states and underside included, so they aren't the material's own. Those points omit Γ, so they can overstate even the slab's gap, and serve only to compare states. Where a molecule has no bound empty level, its LUMO is a state of its box. The dipole is the whole cell's, and is positive where its positive end is on top.", "in_order": [{"state": "the surface before the step", "is": "a minimum", "bonded_neighbours_Å": {"Si1": "Si10 2.33, Si14 2.33, Si13 2.33", "Si5": "Si18 2.33, Si14 2.33, Si17 2.33"}, "loewdin_charges_e": {"Si1": 0.03, "Si5": 0.03, "mean of all atoms": 0.04}, "moments_muB": {"cell": 0.0, "Si1": 0.58, "Si5": -0.58}, "gap_eV": {"r²SCAN+rVV10": 1.05, "HSE06-D3(BJ)": 1.42}, "band_edges_from_the_vacuum_eV": {"r²SCAN+rVV10": {"highest_filled": -5.02, "lowest_empty": -3.98}, "HSE06-D3(BJ)": {"highest_filled": -5.24, "lowest_empty": -3.82}}, "dipole_e_Å": -0.02}, {"state": "the arriving gas", "is": "a molecule of SbH₃", "lengths_Å": {"Sb89–H90": 1.71}, "stiff_vibrations_per_cm": [1952, 1958, 1958], "bonded_neighbours_Å": {"Sb89": "H92 1.71, H91 1.71, H90 1.71", "H90": "Sb89 1.71"}, "loewdin_charges_e": {"Sb89": 0.31, "H90": -0.06, "mean of all atoms": 0.04}, "homo_lumo_gap_eV": {"r²SCAN+rVV10": 6.06, "HSE06-D3(BJ)": 6.45}}, {"state": "the adsorbed complex", "is": "a minimum off the path, the lowest that was found with the gas whole, which may lie at another site", "energy_eV": -0.74, "lengths_Å": {"Sb89–H90": 1.69, "Sb89–Si1": 2.63, "Sb89–Si14": 3.76}, "stiff_vibrations_per_cm": [1987, 2032, 2050], "bonded_neighbours_Å": {"Si1": "Si14 2.35, Si13 2.35, Si10 2.35, Sb89 2.63", "Si14": "Si1 2.35, Si23 2.35, Si2 2.36, Si5 2.36", "Sb89": "H91 1.68, H90 1.69, H92 1.70, Si1 2.63", "H90": "Sb89 1.69"}, "loewdin_charges_e": {"Si1": 0.07, "Si14": 0.04, "Sb89": 0.72, "H90": -0.01, "mean of all atoms": 0.04}, "gap_eV": {"r²SCAN+rVV10": 1.21, "HSE06-D3(BJ)": 1.6}, "dipole_e_Å": 0.45}, {"state": "the path's start", "is": "no minimum, but the point from which DFT's free relaxation began, as the potential's search placed it", "energy_eV": -0.21, "lengths_Å": {"Sb89–Si1": 4.46, "H90–Si5": 3.15, "Sb89–H90": 1.72}}, {"state": "the path's end", "is": "a minimum", "energy_eV": -2.9, "lengths_Å": {"Sb89–Si1": 2.6, "H90–Si5": 1.5, "Sb89–H90": 3.87}, "stiff_vibrations_per_cm": [1927, 1933, 2140], "bonded_neighbours_Å": {"Si1": "Si14 2.35, Si13 2.35, Si10 2.35, Sb89 2.60", "Si5": "H90 1.50, Si18 2.35, Si14 2.35, Si17 2.35", "Sb89": "H91 1.71, H92 1.71, Si1 2.60", "H90": "Si5 1.50"}, "loewdin_charges_e": {"Si1": 0.03, "Si5": 0.15, "Sb89": 0.24, "H90": -0.05, "mean of all atoms": 0.04}, "gap_eV": {"r²SCAN+rVV10": 1.26, "HSE06-D3(BJ)": 1.68}, "dipole_e_Å": 0.02}]}, "structures": {"about": "Positions in Å of the reacting groups and the atoms that hold them, with the vacuum along +z. The slab is periodic in its plane, so two bonded atoms may be printed a cell apart. The minima and saddles are r²SCAN+rVV10's.", "the path's start": "Si1 0.00 2.21 17.61; Si5 1.93 5.55 17.61; Si10 0.00 -0.01 16.91; Si13 -1.92 3.33 16.92; Si14 1.93 3.33 16.94; Si17 0.00 6.66 16.91; Si18 3.85 6.66 16.91; Sb89 0.47 3.61 21.81; H90 1.14 4.25 20.37; H91 -1.02 3.29 21.03; H92 1.04 2.04 21.44", "the path's end": "Si1 0.00 2.22 17.67; Si5 1.93 5.55 17.66; Si10 0.00 0.00 16.91; Si13 -1.92 3.33 16.89; Si14 1.92 3.33 16.90; Si17 0.00 6.66 16.90; Si18 3.85 6.66 16.89; Sb89 -0.01 2.39 20.26; H90 1.93 5.55 19.16; H91 -1.18 1.14 20.36; H92 1.26 1.25 20.38"}, "run_times": ["relaxations with the learned potential PET-MAD and D3(BJ) (88 atoms): 55 s on 8 vCPUs (AMD EPYC).", "r²SCAN+rVV10 relaxation in our DFT code, with the learned potential PET-MAD choosing the steps, 8 runs (88 to 92 atoms): 64 to 930 s each on 16 vCPUs (AMD EPYC, Intel Xeon).", "r²SCAN+rVV10 single point in our DFT code, with a search for lower electronic states, 10 runs (88 to 92 atoms): 77 to 376 s each on 16 vCPUs (AMD EPYC, Intel Xeon).", "search for the step's paths with the learned potential PET-MAD and D3(BJ) (92 atoms): 1,502 s on 16 vCPUs (Intel Xeon).", "r²SCAN+rVV10 relaxation of a molecule in our DFT code, with the learned potential PET-MAD choosing the steps (4 atoms): 17 s on 8 vCPUs (AMD EPYC).", "r²SCAN+rVV10 single point of a molecule in our DFT code, with a search for lower electronic states (4 atoms): 16 s on 8 vCPUs (AMD EPYC).", "r²SCAN+rVV10 search for saddles and their ends in our DFT code, with the learned potential PET-MAD choosing the steps (92 atoms): 1,733 s on 16 vCPUs (Intel Xeon).", "rev-vdW-DF2 single point of a molecule in our DFT code, with a search for lower electronic states (4 atoms): 13 s on 8 vCPUs (AMD EPYC).", "RPBE single point of a molecule in our DFT code, with a search for lower electronic states (4 atoms): 8 s on 8 vCPUs (AMD EPYC).", "HSE06-D3(BJ) single point of a molecule in our DFT code, with a search for lower electronic states (4 atoms): 15 s on 8 vCPUs (AMD EPYC).", "rev-vdW-DF2 single point in our DFT code, with a search for lower electronic states (88 atoms): 116 s on 16 vCPUs (AMD EPYC).", "RPBE single point in our DFT code, with a search for lower electronic states (88 atoms): 74 s on 16 vCPUs (AMD EPYC).", "HSE06-D3(BJ) single point in our DFT code, with a search for lower electronic states (88 atoms): 14 s on one H200.", "rev-vdW-DF2 single points on 2 structures in our DFT code, with a search for lower electronic states (92 atoms): 119 s on 16 vCPUs (Intel Xeon).", "RPBE single points on 2 structures in our DFT code, with a search for lower electronic states (92 atoms): 243 s on 16 vCPUs (Intel Xeon).", "HSE06-D3(BJ) single points on 2 structures in our DFT code, with a search for lower electronic states (92 atoms): 29 s on one H100.", "r²SCAN+rVV10 force constants by finite differences in our DFT code, 3 runs (88 to 92 atoms): 589 to 1,102 s each on 16 vCPUs (AMD EPYC, Intel Xeon).", "r²SCAN+rVV10 force constants by finite differences in our DFT code (4 atoms): 52 s on 8 vCPUs (AMD EPYC)."]}